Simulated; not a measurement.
{"formula": "MgMn2O4", "space_group": "I4_1/amd", "property": "band gap", "method": {"name": "HSE06, without phonons or spin–orbit coupling", "program": "dft", "known_error": "In our tests on 44 magnetic insulators of 3d metals, HSE06 missed the measured gap, mostly an edge of absorption, by 0.7 eV on average, and was usually too wide."}, "notes": ["HSE06's band edges were sought on its k-mesh, at points where the ground state's bands lie at or near their edges, and where its own levels pointed to a narrower gap. So a place that symmetry doesn't fix is usually taken from those bands, and is only rough.", "Excitations within a partly filled d shell can absorb light far below this gap.", "Coordinates of k are in the reciprocal axes of the conventional cell.", "The remaining notes are on the crystal's structure and ground state.", "r²SCAN+U can choose the wrong magnetic order, or give one to a crystal that really has none."], "caution": "The crystal's structure or ground state is in some doubt; see the notes after the results.", "structure": {"origin_choice": 2, "cell": {"a": 5.727, "c": 9.333}, "sites": [["Mg", "4a", 0, 0.75, 0.125], ["Mn", "8d", 0, 0, 0.5], ["O", "16h", 0, 0.0242, 0.2538]], "relaxed_in": "r²SCAN+U (U = 1.7 eV on Mn)", "starting_structure": "a measured one from the Crystallography Open Database"}, "values": {"band_gap_eV": 3.14, "gap_type": "indirect", "valence_top_at": "near k = (0.36, 0.3, 0.45)", "conduction_bottom_at": "near k = (0.5, 0.5, 0.42)", "least_direct_gap_eV": 3.22, "least_direct_gap_at": "near k = (0.47, 0.47, 0.52)", "sizes_of_the_largest_moments_within_atomic_spheres_μB": {"Mn": 3.33}}, "ground_state": {"method": "r²SCAN+U", "program": "dft", "energy_above_hull_meV_per_atom": 0, "band_gap_eV": 1.68, "magnetic_order": "antiferromagnetic"}, "notes_on_the_results": {"notes": ["At their nearest, the two edges' k-points lie 0.28 Å⁻¹ apart.", "The remaining notes are on the crystal's structure and ground state.", "In its magnetic order, a distortion strains the crystal by up to 0.4%, which is averaged out in the structure that is given."]}, "run_times": {"this_property": ["HSE06 single point with band energies (14 atoms, 4×4×4 k-mesh, bands at 4 k-points, spin-polarised): 74 s on 16 vCPUs (AMD EPYC)."]}}